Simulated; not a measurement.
{"formula": "Ba2CaWO6", "space_group": "Fm-3m", "property": "quasiparticle band gap", "method": {"name": "G₀W₀ from r²SCAN, without phonons or spin–orbit coupling, but for the values that name the coupling", "program": "dft", "known_error": "In our tests on 47 oxides of early transition metals, G₀W₀ from r²SCAN was nearly always too wide: by 0.3 eV on average against ten band gaps, and by 1.2 against 37 edges of absorption. With Ti, V or Cr that is probably partly because our basis is incomplete."}, "notes": ["For the gap with spin–orbit coupling, each band edge is moved as the coupling moves it in r²SCAN.", "Excitons absorb light below this gap: by some tens of meV in a covalent semiconductor, by up to several tenths of an eV in an oxide, and by 1 to 4 eV where molecular ions or separate groups, such as NO₂⁻ or VO₄³⁻, hold them.", "The DFT code gives the quasiparticle levels, and our own scripts extrapolate them in plane waves and k-points and interpolate them onto a denser mesh of k-points.", "Coordinates of k are in the reciprocal axes of the conventional cell."], "caution": "Some of these results are doubtful; see the notes after them.", "values": {"band_gap_eV": 4.76, "gap_type": "indirect, but nearly direct", "valence_top_at": "Γ", "conduction_bottom_at": "X", "least_direct_gap_eV": 4.81, "least_direct_gap_at": "X", "numerical_error_eV": 0.08, "quasiparticle_weight_at_valence_top": 0.75, "quasiparticle_weight_at_conduction_bottom": 0.81, "gap_between_the_same_states_in_r²SCAN_eV": 3.27, "gap_between_the_same_states_with_bare_exchange_eV": 13.2, "band_gap_with_spin_orbit_eV": 4.74, "least_direct_gap_with_spin_orbit_eV": 4.8}, "measured": ["Measured on Ba2CaWO6 (I4/m): band gap 3.6 eV (powder, diffuse reflectance).", "Measured on Ba2CaWO6 (I4/m): optical gap 3.6 eV (at room temperature, from the onset of optical absorption)."], "structure": {"cell": {"a": 8.405}, "sites": [["Ba", "8c", 0.25, 0.25, 0.25], ["Ca", "4a", 0, 0, 0], ["W", "4b", 0.5, 0.5, 0.5], ["O", "24e", 0.2711, 0, 0]], "relaxed_in": "r²SCAN", "starting_structure": "a calculated one from the Materials Project"}, "ground_state": {"method": "r²SCAN", "program": "dft", "energy_above_hull_meV_per_atom": 0, "band_gap_eV": 3.27, "band_gap_with_spin_orbit_eV": 3.25, "magnetic_order": "none"}, "notes_on_the_results": {"notes": ["Other k-points, in another valley or along a flat band, lie so near an edge in energy that whether the gap is direct is too close to tell. Taken at face value, the valence band is 0.03 eV lower at a point near k = (0.5, 0, 0) than at Γ.", "On 64 k-points, with the screening and the empty bands cut off at 100 eV, G₀W₀'s gap is an unconverged 4.49 eV. Extrapolating the mesh, from 16 and 64 points, changes that by 0.00 eV. Extrapolating the basis, by runs with harder PAW files and cutoffs of up to 260 eV on a coarser mesh, and by a remainder that is fitted to higher cutoffs in small cells, changes it by +0.26 eV. The numerical error is about ±0.08 eV, mostly from the basis."]}, "run_times": {"this_property": ["G₀W₀@r²SCAN quasiparticle energies with their ground state, 6 runs (10 atoms): from 8 s (4 k-points, 377 bands, 100 eV screening cutoff) to 51 s (4 k-points, 1,460 bands, 260 eV screening cutoff) on 4 vCPUs (Intel Xeon), summing to 2.3 min.", "r²SCAN single point with band energies (10 atoms, 4×4×4 k-mesh, bands at 4 k-points): 7 s on 4 vCPUs (Intel Xeon).", "r²SCAN+SOC single point with band energies (10 atoms, 4×4×4 k-mesh, with a search for the band edges over many further k-points): 4 s on 16 vCPUs (AMD EPYC).", "Together these used 11 vCPU-minutes."]}}